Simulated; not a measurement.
{"formula": "CsBeAuS2", "space_group": "Cmme", "property": "orbital make-up of the electronic states", "method": {"name": "r²SCAN+rVV10, with Löwdin's projections of the states", "program": "our DFT code", "known_error": "In our tests on 61 crystals, our DFT code and VASP agreed within 0.05 eV on a centre and 1 point on a share nine times in ten, but another choice of orbitals often changes a share by 10 to 60% of itself, and typically moves a centre by 0.1 eV, or by 0.3 for an early metal's d and 0.7 for a metal's p."}, "notes": ["Our DFT code projects the states on free atoms' orbitals, made orthogonal by Löwdin's method, and our own script averages over energy, so counts and shares are approximate.", "A shell's centre is the mean energy of the middle 80% of its filled states, over all its element's atoms, and its marks are the means around their 10% and 90% points. Its count includes its share of the bonds, so a formally empty shell has one too.", "Energies are from the valence-band top, and states are counted down to −12 eV, or −17 for Cs 5p and S 3p. A shell may have gaps between its marks, so its centre is a mean and needn't be a level. Weight in a distant band can pull a mark far out, and the centre too.", "The shares of the highest filled and the lowest empty state are means over any states that are degenerate with them. Those within 0.3 eV can differ, since a flatter band nearby can outweigh that state.", "The empty d shell of Cs isn't projected on, so the other atoms' shares take in part of that weight.", "These states are calculated without spin–orbit coupling, which would split Au 5d and Cs 5p.", "The remaining notes are on the crystal's structure and ground state.", "The gap in r²SCAN+rVV10 is typically 20 to 30% too narrow, by our tests.", "With spin–orbit coupling a gap in r²SCAN+rVV10 is usually too narrow, so it needn't be nearer the real one than the gap without."], "caution": "Some of these results are doubtful; see the notes after them.", "values": {"filled_shells": {"Cs 5p": {"electrons_per_atom": 5.9, "centre_eV": -9.46, "lower_mark_eV": -9.7, "upper_mark_eV": -8.9}, "Au 5d": {"electrons_per_atom": 9.6, "centre_eV": -4.28, "lower_mark_eV": -6.0, "upper_mark_eV": -2.5}, "S 3p": {"electrons_per_atom": 4.8, "centre_eV": -3.73, "lower_mark_eV": -6.3, "upper_mark_eV": -1.9}}, "shares_within_0.3_eV_of_the_valence_band_top_percent": {"Au 5d": 52, "S 3p": 31, "the rest": 17}, "shares_within_0.3_eV_of_the_conduction_band_bottom_percent": {"S 3p": 9, "Au 5d": 4, "the rest": 88}, "shares_of_the_highest_filled_state_percent": {"Au 5d": 52, "S 3p": 33, "the rest": 14}, "shares_of_the_lowest_empty_state_percent": {"S 3p": 1, "the rest": 99}}, "structure": {"cell": {"a": 5.69, "b": 12.946, "c": 6.42}, "sites": [["Cs", "4g", 0, 0.25, 0.2621], ["Be", "4a", 0.25, 0, 0], ["Au", "4d", 0, 0, 0.5], ["S", "8m", 0, 0.0868, 0.8207]], "relaxed_in": "r²SCAN+rVV10", "starting_structure": "a calculated one, made by putting other elements into a structure from the Materials Project or the Crystallography Open Database and relaxing it with the learned potential PET-OMat"}, "ground_state": {"method": "r²SCAN+rVV10", "program": "our DFT code", "energy_above_hull_meV_per_atom": 10, "magnetic_order": "none"}, "notes_on_the_results": {"notes": ["The highest energy at which Cs 5p holds most of the states is −9.09 eV, and the next band begins 2.00 eV above that.", "The rest of the states lies in shells that aren't named, such as most elements' outer s, or in no orbital, as between the atoms. At the conduction-band bottom it is so large that the named shells are a poor description. Most metals' empty p shells aren't projected on, so their neighbours' counts and shares take in part of that weight."]}, "run_times": {"this_property": ["Our DFT code, r²SCAN+rVV10 single point with density of states (10 atoms, 100 k-points, 1,089-point k-mesh for the density of states): 23 s on 16 vCPUs (Intel Xeon)."]}}